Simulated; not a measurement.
{"formula": "ZrCoZn2", "space_group": "Pmmn", "property": "magnetic ground state among collinear orders", "method": {"name": "r²SCAN", "program": "dft", "known_error": "On metals of V to Ni other than oxides and halides in our tests, it told rightly whether a magnet has a net moment or is an antiferromagnet in 82 of 96, made strong magnets' net moments 14% too large on average, and gave moments to 13 of 22 that have no magnetic order. Its competing phases and elements may have used any of our builds. Put on one zero, their energies agreed within 0.13 meV per atom in nine of ten, but about one magnetic run in fifty ended in another state."}, "notes": ["The moments are spins alone, and a site's is that within a sphere whose radius is about 0.4 of its atom's shortest bond.", "r²SCAN puts the magnetic metals Cr, Fe and Co too low in energy beside many of their compounds, so one that has been made can seem unstable, most of all where that element is among its competing phases.", "Plain r²SCAN's moments in the antiferromagnetic metals that we tested were about right where the measured ones are large, but 1 to 2 μB too high where those are about 2 μB or less. Plain r²SCAN also gives moments, small or large, to many metals that have no magnetic order."], "caution": "Some of these results are doubtful; see the notes after them.", "values": {"magnetic_order": "antiferromagnetic", "kind_of_order_is_decided_in_this_method": true, "net_moment_μB_per_formula_unit": 0.0, "site_moments_μB": {"Zr": [0.06, -0.06, 0.0], "Co": [1.22, -1.22]}, "list_of_orders": [{"order": "the ground state's order (spins opposed in half of the Co–Co pairs at 4.09 Å, 3/4 at 4.25 Å and half at 5.33 Å)", "energy_meV_per_magnetic_atom": -33}, {"order": "spins opposed in all of the Co–Co pairs at 4.09 Å, half at 4.25 Å and none at 5.33 Å", "energy_meV_per_magnetic_atom": -30}, {"order": "spins opposed in none of the Co–Co pairs at 4.09 Å, all at 4.25 Å and none at 5.33 Å", "energy_meV_per_magnetic_atom": -26}, {"order": "spins opposed in all of the Co–Co pairs at 4.09 Å, half at 4.25 Å and half at 5.33 Å", "energy_meV_per_magnetic_atom": -26}, {"order": "parallel spins (0.8 μB on Co)", "energy_meV_per_magnetic_atom": 0}]}, "structure": {"origin_choice": 2, "cell": {"a": 4.117, "b": 5.364, "c": 5.516}, "sites": [["Zr", "2a", 0.25, 0.25, 0.0799], ["Co", "2b", 0.25, 0.75, 0.2329], ["Zn", "4e", 0.25, 0.0045, 0.627]], "relaxed_in": "r²SCAN", "starting_structure": "a calculated one from the Alexandria database"}, "ground_state": {"method": "r²SCAN", "program": "dft", "energy_above_hull_meV_per_atom": 71}, "notes_on_the_results": {"notes": ["By their coarse meshes of k-points, the list's energies can be several meV off.", "Spins are opposed in half of the Co–Co pairs at 4.12 Å and in 3/4 at 4.25 Å.", "This is the lowest state found from 13 collinear starts. The list's distances and energies, per Co, are from rougher runs with fewer k-points, on the structure relaxed from parallel spins. With the two compared states relaxed and with the full k-points, this state lies 39 meV per Co below parallel spins. The list leaves out further states, from −25 up.", "In its magnetic order, a distortion shifts atoms by up to 0.01 Å, which is averaged out in the structure that is given."]}}